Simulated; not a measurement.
{"formula": "HgZn3Se4", "space_group": "Pmn2_1", "property": "point defect", "of": {"defect": "Li on Zn's site", "site": ["Zn", "4b", 0.2495, 0.3357, 0.4927]}, "method": {"name": "r²SCAN+rVV10 supercell at one k-point, searched from several starting structures in PBEsol, corrected for its size, and set against HSE06's band edges", "program": "VASP 6.6.1, with our DFT code for the band edges and the permittivity, and pydefect 0.10.1 for the correction", "known_error": "Twenty-four acceptors' levels were 0.26 eV from measured ones on average, and mostly too deep; formation energies were 0.5 eV off for Schottky and Frenkel pairs, nearly all in halides, and a like calculation of neutral oxygen vacancies was 0.8 eV off."}, "notes": ["Only the nearest neighbours are listed, so longer bonds may be left out.", "The remaining notes are on the crystal's structure and ground state.", "Without spin–orbit coupling, a narrow gap in r²SCAN+rVV10 of a compound of Sb, Te, Hg or Tl can be too wide as well as too narrow."], "caution": "Some of these results are doubtful; see the notes after them.", "values": {"host_band_gap_eV": 1.69, "stable_charges": [0, -1], "transition_levels": [{"charges": "0/-1", "above_valence_band_eV": 0.06, "below_conduction_band_eV": 1.63, "kind": "shallow acceptor"}], "formation_energy_with_fermi_level_at_valence_band_top_eV": {"+1": 1.22, "0": 0.85, "-1": 0.91}, "formation_energy_with_fermi_level_in_mid_gap_eV": 0.06, "growth_for_these_energies": {"favours_the_defect": "most", "chemical_potentials_from_elements_at_0_K_eV": {"Li": -2.13, "Zn": -1.66}, "in_equilibrium_with": ["the phases into which the crystal would decompose, in its place", "elemental Se", "solid ZnSe from the Materials Project", "solid Li₂Se from the Materials Project"]}}, "structure": {"cell": {"a": 8.127, "b": 7.031, "c": 6.69}, "sites": [["Hg", "2a", 0, 0.1651, 0], ["Zn", "2a", 0, 0.8261, 0.4948], ["Zn", "4b", 0.2495, 0.3357, 0.4927], ["Se", "2a", 0, 0.161, 0.3953], ["Se", "2a", 0, 0.8109, 0.86], ["Se", "4b", 0.2364, 0.6579, 0.3583]], "relaxed_in": "r²SCAN+rVV10", "starting_structure": "a calculated one from the Alexandria database"}, "ground_state": {"method": "r²SCAN+rVV10", "program": "our DFT code", "energy_above_hull_meV_per_atom": 15, "magnetic_order": "none"}, "notes_on_the_results": {"notes": ["Charges from +1 to −1 were calculated, in a supercell of 48 atoms whose images lie 9.7 Å apart. There, at one mean-value k-point, away from Γ, VASP relaxed ten defect structures with PBEsol, and then, with r²SCAN+rVV10, the best at each charge that the defect held. A relaxation stops, often at its first step in the second functional, once it is predicted to gain under 4 meV more in the first or 8 meV in the second, and that gain is counted. One that runs out of steps may have up to 50 meV left. The size correction (after Kumagai and Oba) uses a static permittivity of 10.9 to 11.7 by axis. Of two sites it is on the one that is lowest at a charge of −1, by 0.02 eV in PBEsol. Its other charges were started only there, and on another site its levels may differ.", "Aligned by the mean electrostatic potential, HSE06's valence-band top lies 0.30 eV below r²SCAN+rVV10's, and its conduction-band bottom 0.28 eV above r²SCAN+rVV10's, whose gap is 1.12 eV with the supercell's settings. These values leave out spin–orbit coupling, which narrows the ground state's gap by 0.10 eV. Unless it is said below, a deep level stays put while those edges move, so its depth changes by that edge's shift.", "The level (0/−1) is shallow: no deeper state of its hole was found by a search that began in PBEsol, and a hydrogen-like model with a calculated band mass of 0.57 free-electron masses binds it by roughly 0.062 eV. No positive state was found to be stable in the gap (though the crossing (+1/−1) lies only 0.16 eV inside the valence band).", "At a charge of −1, it has 4 Se at 2.47 Å, where Zn had 4 Se at 2.45 Å.", "At a charge of +1 it or the atoms near it can rearrange, but the best such structure that was found misses being stable by 0.37 eV where it comes nearest: it has 4 Se at 2.37 to 2.50 Å, where Zn had 4 Se at 2.45 Å, and lies 0.6 Å off the site, and one Se atom has moved 0.9 Å off its site, and two Se have formed a bond of 2.43 Å.", "These energies put the crystal 15 meV per atom above its competing phases of other formulas, which is within the functional's error, so it is taken as level with them, which narrows the chemical potentials' range or fixes them.", "With the Fermi level less than 0.78 eV below the conduction-band bottom its energy is below zero, so it would form until it had pushed the Fermi level back."]}, "run_times": {"this_property": ["Our DFT code, r²SCAN single point, 2 runs (16 atoms): 26 s (36 k-points) and 62 s (96 k-points) on 4 vCPUs (Intel Xeon).", "Our DFT code, r²SCAN single point with band energies (16 atoms, 36 k-points, bands at 72 k-points): 19 s on 16 vCPUs (AMD EPYC).", "Our DFT code, r²SCAN single point with band energies, 2 runs (16 atoms): 12 s (36 k-points, bands at 5 k-points) and 51 s (54 k-points, bands at 4 k-points) on 4 vCPUs.", "Our DFT code, HSE06 single point (16 atoms, 54 k-points): 4.9 min on 16 vCPUs (AMD EPYC).", "Our DFT code, r²SCAN DFPT Γ-point phonons, permittivity and Born charges with their ground state (16 atoms, 72 k-points, 150-point k-mesh for the density and further k-points of its own for the field's response): 16 min on 4 vCPUs (Intel Xeon 6975P-C).", "pydefect, finite-size charge corrections, 9 runs: 2 to 3 s each on 4 vCPUs (AMD EPYC), summing to 20 s.", "Its runs, timed or not, include those on the perfect crystal, and any on an element, but not those behind its hull of competing phases."]}}